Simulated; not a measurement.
{"material": "amorphous SiO₂/largely crystalline HfO₂ with an oxide layer of 75% B and 25% La", "family": "dipole layers between amorphous silica and largely crystalline hafnia", "design": {"dopant": "B", "codopant": "La", "share": 25}, "added_cations_1e14_per_cm2": {"B": 5.44, "La": 1.81}, "method": "Learned potentials made this structure. NEP89 quenched the two films, and PET-MAD relaxed them, and then, with every mass set to 25 u, melted the middle of the stack at 5000 K, held it at 3200 K for 4.5 ps, cooled it to 1400 K in 9 ps and then to 100 K, and relaxed it. r²SCAN at 500 eV (PAW, Γ point, dipole correction) then relaxed it for up to 12 steps, towards 0.12 eV/Å. Atoms tagged 0 stayed where the potentials put them, and those tagged 2 moved as one body. The undoped stacks' and crystalline oxides' values were calculated beforehand in the DFT code, with the same PAW files. A threshold shift is the vacuum step of a blank, which is the same stack with a layer of HfO₂, less this stack's.", "check_against_measurements": "This method missed its check: for six elements, differences between mean shifts were 0.32 V off, where 0.25 was allowed and predicting no change gives 0.44. That supports a large change's direction, and not its size. The other quantities are unchecked.", "limits": "There is no silicon channel, gate metal or fixed charge, and the layer was put at the interface by hand. The potentials have no explicit long-range electrostatics. PET-MAD's energies favour large dipoles more than r²SCAN's do, so it probably exaggerates differences between layers. The slab's free faces can set its gap. The melt's height is fixed by an assumed volume for each oxide, which the added thickness mostly repeats.", "note": "This is one small glass. Its step scatters from glass to glass by 0.6 to 1.2 V, depending on the layer, so only the mean of many is a prediction. A state's shares are as the DFT code divides it among the atoms, and another division would give other shares.", "zero_of_the_shifts": "The blank only adds HfO₂ to HfO₂, which should shift nothing, yet its vacuum step lies 0.26 ± 0.05 V from that of the stack with no layer, for an unknown cause. So the zero of these shifts is unsure by about that much, and those from the blank were mostly more negative than the measured ones.", "threshold_shift_of_all_cells_V": {"mean": -0.348, "standard_error": 0.078, "cells": 126, "mean_from_the_stack_with_no_layer": -0.085}, "left_out_of_the_mean_because": "the gap was under 0.2 eV", "r2SCAN": {"vacuum_step_hafnia_less_silica_eV": -3.357, "slab_gap_eV": 0.035, "highest_filled_state_shares": {"O": 0.95, "Si": 0.05, "Hf": 0.0, "B": 0.0, "La": 0.0}, "lowest_empty_state_shares": {"O": 0.37, "Si": 0.0, "Hf": 0.61, "B": 0.02, "La": 0.0}, "threshold_shift_V": 1.667, "largest_force_left_eV_per_angstrom": 0.083, "dopants": {"B": {"effective_coordination_number": 2.94, "oxygen_bond_angstrom": 1.369, "share_of_its_oxygens_on_Si": 0.25, "share_of_its_oxygens_on_Hf": 0.62}, "La": {"effective_coordination_number": 5.23, "oxygen_bond_angstrom": 2.405, "share_of_its_oxygens_on_Si": 0.82, "share_of_its_oxygens_on_Hf": 0.45}}, "Si_O_Si_bridges": 40, "oxygens_on_one_Si": 16, "O_O_bonds": 0}, "structure_from_the_learned_potentials": {"cell_angstrom": [10.5, 10.5, 29.0], "elements": "O O O O O O O O O Si O O Si Si O Si Si Si O O O O O O O Si O O O O O Si O O O O O O O O O O Si Si Si O Si O O O Si O O O Si Si O O Si Si Si O Si O Si Si O O Si O Si Si O Hf O O O O O O O Hf Hf O O O Hf Hf O Hf O O O Hf Hf O Hf O O O Hf O O O O O O Hf O O O O Hf O O Hf O Hf Hf O O O O Hf O Hf O O O O O Hf O Hf Hf O Hf Hf O Hf O Hf O O B B O O O O La O O B O O O B La O O B O B", "tags": "10010001001010111010110111011000110111100011001000000010111011111011000022212112122111212112221111111212121121222111112212211211122222122122212211111111111111111111", "positions_angstrom": [[3.786, 2.172, 12.507], [7.977, 2.748, 6.949], [0.426, 9.484, 7.531], [2.583, 9.378, 12.36], [2.584, 2.646, 5.821], [4.185, 0.449, 6.282], [9.515, 9.741, 5.344], [1.653, 5.674, 9.976], [2.039, 4.202, 7.848], [7.746, 1.691, 8.144], [8.452, 7.443, 14.79], [6.371, 1.012, 7.688], [3.809, 8.608, 11.654], [0.568, 9.525, 5.905], [7.607, 0.259, 11.461], [5.257, 4.952, 9.727], [10.142, 1.768, 13.029], [9.56, 9.828, 8.319], [6.696, 8.568, 10.27], [1.297, 8.131, 5.407], [8.683, 6.336, 10.072], [3.886, 8.023, 10.104], [8.597, 4.931, 5.707], [8.723, 8.342, 11.84], [7.6, 2.192, 9.701], [3.808, 2.857, 16.065], [0.085, 3.268, 6.319], [6.426, 2.59, 12.077], [5.722, 5.948, 10.967], [8.351, 9.051, 7.563], [9.152, 0.88, 8.149], [5.559, 10.349, 6.94], [4.672, 4.569, 12.849], [1.439, 10.434, 14.766], [2.138, 6.81, 7.583], [0.385, 7.203, 11.233], [9.719, 9.021, 9.718], [4.845, 9.85, 11.18], [9.065, 2.38, 11.967], [9.245, 4.48, 8.291], [2.243, 1.184, 7.974], [7.773, 6.522, 7.658], [9.469, 7.652, 10.546], [5.237, 6.061, 12.519], [9.147, 3.828, 6.783], [1.614, 5.299, 5.524], [4.897, 3.176, 11.967], [8.038, 7.598, 5.322], [1.598, 0.23, 5.572], [6.657, 4.666, 8.918], [1.607, 3.85, 6.329], [4.051, 5.562, 8.841], [10.165, 6.702, 6.687], [6.602, 9.758, 5.801], [7.305, 9.202, 11.666], [1.216, 6.734, 6.248], [3.538, 2.877, 17.68], [6.35, 6.381, 13.657], [5.188, 8.991, 9.737], [2.69, 1.112, 6.404], [7.658, 1.875, 11.288], [2.599, 2.216, 15.196], [6.906, 7.761, 14.332], [4.172, 7.316, 12.597], [9.925, 7.181, 15.473], [8.066, 5.465, 8.839], [4.707, 3.587, 10.409], [10.263, 8.446, 16.407], [8.619, 6.443, 6.286], [5.19, 9.317, 8.172], [2.451, 5.576, 8.596], [8.099, 9.102, 5.952], [5.495, 3.934, 21.861], [4.026, 7.434, 23.248], [2.73, 2.187, 23.623], [4.427, 10.285, 17.674], [5.172, 9.184, 23.674], [2.726, 5.358, 17.485], [9.824, 7.035, 18.842], [8.025, 3.935, 21.671], [4.198, 2.021, 19.816], [6.612, 5.684, 22.152], [1.361, 2.187, 22.148], [9.167, 9.424, 19.061], [7.222, 5.726, 20.05], [1.31, 5.236, 12.26], [1.362, 9.186, 22.146], [2.857, 0.707, 13.452], [10.423, 2.184, 23.675], [2.638, 0.547, 19.562], [9.246, 2.067, 18.915], [2.731, 9.188, 23.621], [2.729, 5.69, 23.622], [4.025, 0.434, 23.251], [7.961, 0.416, 19.482], [3.782, 4.439, 15.595], [7.856, 3.913, 19.524], [1.795, 7.518, 18.23], [1.636, 2.261, 19.998], [0.924, 1.029, 12.393], [7.958, 7.567, 19.482], [2.775, 7.436, 21.664], [10.285, 5.76, 16.238], [5.17, 5.683, 23.674], [6.077, 8.403, 15.562], [7.98, 5.687, 23.628], [6.852, 2.153, 20.045], [5.544, 2.092, 18.261], [0.245, 3.936, 21.862], [6.85, 9.211, 20.035], [0.246, 7.436, 21.861], [10.424, 9.186, 23.674], [9.276, 7.435, 23.254], [9.444, 0.811, 16.111], [5.04, 5.966, 16.817], [0.634, 5.755, 18.116], [4.348, 10.466, 14.456], [0.846, 1.29, 16.115], [4.024, 3.933, 23.252], [8.025, 0.435, 21.669], [6.903, 7.16, 17.83], [7.982, 2.187, 23.629], [8.027, 7.434, 21.67], [5.683, 10.376, 15.85], [5.191, 2.021, 16.106], [6.613, 2.186, 22.154], [1.38, 9.449, 20.042], [9.763, 4.301, 18.808], [6.56, 3.738, 18.073], [2.775, 0.436, 21.665], [5.497, 0.436, 21.862], [9.278, 0.434, 23.252], [0.247, 0.435, 21.858], [1.36, 5.687, 22.148], [3.211, 7.089, 19.631], [5.172, 2.184, 23.678], [6.613, 9.185, 22.151], [0.411, 8.986, 18.25], [5.499, 7.434, 21.86], [9.275, 3.935, 23.255], [7.981, 9.188, 23.626], [3.087, 3.818, 19.586], [2.773, 3.936, 21.667], [10.422, 5.686, 23.676], [4.445, 9.2, 18.475], [1.129, 5.985, 11.17], [7.348, 0.453, 15.03], [0.531, 2.954, 17.384], [3.893, 9.226, 19.711], [0.489, 7.067, 14.243], [1.371, 4.745, 14.356], [9.314, 0.498, 13.76], [1.45, 0.242, 17.774], [5.621, 7.0, 17.505], [4.256, 5.444, 19.742], [6.826, 0.596, 17.854], [0.111, 2.744, 14.251], [10.084, 2.992, 18.349], [0.333, 9.096, 13.109], [1.667, 5.504, 19.942], [6.703, 8.861, 13.121], [3.844, 5.333, 16.694], [4.646, 7.865, 18.089], [8.665, 0.598, 15.019]]}, "structure_after_r2SCAN": {"cell_angstrom": [10.5, 10.5, 29.0], "elements": "O O O O O O O O O Si O O Si Si O Si Si Si O O O O O O O Si O O O O O Si O O O O O O O O O O Si Si Si O Si O O O Si O O O Si Si O O Si Si Si O Si O Si Si O O Si O Si Si O Hf O O O O O O O Hf Hf O O O Hf Hf O Hf O O O Hf Hf O Hf O O O Hf O O O O O O Hf O O O O Hf O O Hf O Hf Hf O O O O Hf O Hf O O O O O Hf O Hf Hf O Hf Hf O Hf O Hf O O B B O O O O La O O B O O O B La O O B O B", "tags": "10010001001010111010110111011000110111100011001000000010111011111011000022212112122111212112221111111212121121222111112212211211122222122122212211111111111111111111", "positions_angstrom": [[3.562, 2.102, 12.372], [7.977, 2.748, 6.949], [0.426, 9.484, 7.531], [2.374, 9.358, 12.276], [2.584, 2.646, 5.821], [4.185, 0.449, 6.282], [9.515, 9.741, 5.344], [1.673, 5.705, 9.993], [2.039, 4.202, 7.848], [7.746, 1.691, 8.144], [8.083, 7.32, 14.789], [6.371, 1.012, 7.688], [3.596, 8.58, 11.556], [0.568, 9.525, 5.905], [7.406, 0.202, 11.426], [5.236, 4.906, 9.696], [9.848, 1.67, 13.041], [9.56, 9.828, 8.319], [6.537, 8.478, 10.27], [1.297, 8.131, 5.407], [8.635, 6.324, 10.092], [3.714, 8.018, 10.006], [8.597, 4.931, 5.707], [8.591, 8.325, 11.821], [7.524, 2.18, 9.698], [3.438, 2.841, 15.977], [0.085, 3.268, 6.319], [6.2, 2.505, 12.056], [5.628, 5.873, 10.983], [8.351, 9.051, 7.563], [9.152, 0.88, 8.149], [5.559, 10.349, 6.94], [4.397, 4.492, 12.754], [1.202, 10.392, 14.748], [2.138, 6.81, 7.583], [0.305, 7.199, 11.217], [9.666, 9.036, 9.738], [4.681, 9.795, 11.156], [8.808, 2.34, 12.011], [9.245, 4.48, 8.291], [2.243, 1.184, 7.974], [7.773, 6.522, 7.658], [9.389, 7.663, 10.538], [4.971, 5.988, 12.46], [9.147, 3.828, 6.783], [1.614, 5.299, 5.524], [4.69, 3.113, 11.868], [8.038, 7.598, 5.322], [1.598, 0.23, 5.572], [6.657, 4.666, 8.918], [1.607, 3.85, 6.329], [4.051, 5.562, 8.841], [10.165, 6.702, 6.687], [6.602, 9.758, 5.801], [7.14, 9.137, 11.64], [1.216, 6.734, 6.248], [3.104, 2.811, 17.582], [5.984, 6.313, 13.683], [5.054, 8.955, 9.708], [2.69, 1.112, 6.404], [7.444, 1.819, 11.265], [2.269, 2.218, 15.056], [6.568, 7.693, 14.303], [3.898, 7.245, 12.475], [9.567, 7.09, 15.404], [8.066, 5.465, 8.839], [4.637, 3.529, 10.309], [9.918, 8.377, 16.3], [8.619, 6.443, 6.286], [5.19, 9.317, 8.172], [2.451, 5.576, 8.596], [8.099, 9.102, 5.952], [5.015, 3.868, 21.793], [3.546, 7.369, 23.18], [2.25, 2.122, 23.555], [4.05, 10.242, 17.603], [4.692, 9.118, 23.606], [2.378, 5.318, 17.548], [9.38, 6.978, 18.765], [7.545, 3.87, 21.603], [3.716, 1.957, 19.736], [6.132, 5.618, 22.084], [0.881, 2.122, 22.08], [8.709, 9.359, 18.968], [6.774, 5.665, 19.983], [1.055, 5.144, 12.192], [0.882, 9.12, 22.078], [2.599, 0.696, 13.334], [9.943, 2.118, 23.607], [2.164, 0.49, 19.495], [8.795, 2.01, 18.861], [2.251, 9.123, 23.553], [2.249, 5.624, 23.554], [3.545, 0.368, 23.183], [7.518, 0.353, 19.406], [3.348, 4.44, 15.574], [7.378, 3.848, 19.45], [1.335, 7.454, 18.162], [1.162, 2.196, 19.945], [0.655, 0.992, 12.397], [7.525, 7.513, 19.42], [2.296, 7.37, 21.596], [9.925, 5.68, 16.176], [4.69, 5.618, 23.606], [5.722, 8.374, 15.503], [7.5, 5.621, 23.559], [6.375, 2.075, 19.977], [5.084, 2.011, 18.198], [-0.235, 3.871, 21.794], [6.395, 9.155, 19.965], [-0.234, 7.371, 21.793], [9.944, 9.12, 23.606], [8.796, 7.37, 23.186], [9.15, 0.685, 16.092], [4.645, 5.934, 16.766], [0.185, 5.674, 18.068], [4.062, 10.458, 14.377], [0.528, 1.253, 16.033], [3.544, 3.868, 23.184], [7.546, 0.37, 21.601], [6.479, 7.15, 17.776], [7.502, 2.122, 23.56], [7.547, 7.369, 21.601], [5.36, 10.343, 15.783], [4.819, 2.008, 16.038], [6.133, 2.12, 22.086], [0.898, 9.38, 19.98], [9.272, 4.25, 18.722], [6.07, 3.68, 18.029], [2.295, 0.37, 21.597], [5.017, 0.37, 21.793], [8.798, 0.369, 23.184], [-0.233, 0.37, 21.789], [0.881, 5.622, 22.08], [2.752, 7.019, 19.554], [4.692, 2.119, 23.61], [6.133, 9.12, 22.083], [-0.026, 8.935, 18.162], [5.019, 7.369, 21.792], [8.795, 3.869, 23.187], [7.501, 9.122, 23.558], [2.613, 3.771, 19.503], [2.293, 3.87, 21.599], [9.943, 5.62, 23.608], [4.009, 9.158, 18.404], [1.02, 5.962, 11.127], [7.05, 0.385, 14.992], [0.121, 2.901, 17.363], [3.42, 9.18, 19.629], [0.125, 6.964, 14.174], [0.988, 4.663, 14.268], [9.042, 0.377, 13.747], [1.06, 0.168, 17.714], [5.198, 6.982, 17.447], [3.802, 5.388, 19.773], [6.419, 0.552, 17.771], [-0.238, 2.622, 14.303], [9.638, 2.937, 18.293], [0.155, 9.028, 13.112], [1.2, 5.461, 19.898], [6.501, 8.772, 13.076], [3.45, 5.301, 16.692], [4.21, 7.822, 18.023], [8.372, 0.489, 14.996]]}, "run_times": ["melt and quench of 2 cells with the learned potential PET-MAD, 64 runs (164 atoms): 2,804 to 8,060 s each on 4 vCPUs (AMD EPYC, Intel Xeon).", "r²SCAN relaxation, 128 runs (164 atoms): 140 to 1,223 s each on 16 vCPUs (AMD EPYC, Intel Xeon).", "HSE06 single point, 4 runs (164 atoms): 433 to 554 s each on 16 vCPUs (AMD EPYC)."]}